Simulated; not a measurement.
{"formula": "ScAlCO", "space_group": "P6_3mc", "property": "point defect", "of": {"defect": "Mg on Al's site"}, "method": {"name": "r²SCAN supercell at one k-point, searched from several starting structures in PBEsol, corrected for its size, and set against HSE06's band edges", "program": "VASP 6.6.1, with our DFT code for the band edges and the permittivity, and pydefect 0.10.1 for the correction", "known_error": "Twenty-four acceptors' levels were 0.26 eV from measured ones on average, and mostly too deep, and localised holes were up to 0.8 eV too deep; formation energies were 0.5 eV off for Schottky and Frenkel pairs, nearly all in halides, and a like calculation of neutral oxygen vacancies was 0.8 eV off."}, "notes": ["Charges from +1 to −1 were calculated, in a supercell of 72 atoms whose images lie 9.7 Å apart. There, at one mean-value k-point, away from Γ, VASP relaxed eight defect structures with PBEsol, and then, with r²SCAN, the best at each charge that the defect held. A relaxation stops, often at its first step in the second functional, once it is predicted to gain under 4 meV more in the first or 8 meV in the second, and that gain is counted. One that runs out of steps may have up to 50 meV left. The size correction (after Kumagai and Oba) uses a static permittivity of 13 to 22 by axis.", "O₂ is taken as no richer than at 1000 K and 1 bar, and all else is at 0 K.", "Only the nearest neighbours are listed, so longer bonds may be left out.", "The remaining notes are on the crystal's structure and ground state.", "The gap in r²SCAN is typically 20 to 30% too narrow, by our tests."], "caution": "Some of these results are doubtful; see the notes after them.", "values": {"host_band_gap_eV": 2.17, "stable_charges": [0, -1], "further_charges_may_be_stable": true, "transition_levels": [{"charges": "0/-1", "above_valence_band_eV": 0.29, "below_conduction_band_eV": 1.89}], "formation_energy_with_fermi_level_at_valence_band_top_eV": {"0": 2.02, "-1": 2.31}, "formation_energy_with_fermi_level_in_mid_gap_eV": 1.22, "growth_for_these_energies": {"favours_the_defect": "most", "chemical_potentials_from_elements_at_0_K_eV": {"Mg": -0.38, "Al": -0.64}, "in_equilibrium_with": ["elemental C", "solid ScAl₃C₃ from the Materials Project", "solid MgO from the Materials Project", "solid Sc₂CO from our own calculations"]}, "unpaired_electrons": {"0": 1, "-1": 0}}, "structure": {"cell": {"a": 3.245, "c": 10.177}, "sites": [["Sc", "2b", "1/3", "2/3", 0], ["Al", "2a", 0, 0, 0.2167], ["C", "2b", "1/3", "2/3", 0.6381], ["O", "2a", 0, 0, 0.3932]], "relaxed_in": "r²SCAN", "starting_structure": "a calculated one from the Materials Project"}, "ground_state": {"method": "r²SCAN", "program": "our DFT code", "energy_above_hull_meV_per_atom": 0, "magnetic_order": "none"}, "notes_on_the_results": {"notes": ["Aligned by the mean electrostatic potential, HSE06's valence-band top lies 0.36 eV below r²SCAN's, and its conduction-band bottom 0.29 eV above r²SCAN's, whose gap is 1.52 eV with the supercell's settings. Unless it is said below, a deep level stays put while those edges move, so its depth changes by that edge's shift.", "At the level (0/−1) the hole is localised on a single C (one with 2 Al, 1 Mg and 3 Sc neighbours), though it is at the point of spreading. Its energy is taken from the orbital that it empties, in the distorted cell with that orbital filled, since r²SCAN would spread it out, and moves with the valence-band top from r²SCAN to HSE06. In our tests holes that spread this far over their neighbours came out 0.2 to 0.3 eV too deep in a cell of the usual size. So this acceptor may really be shallow. It isn't known whether the defect can turn positive, since no starting structure put a second hole into the first one's distortion.", "At a charge of −1, it has 1 O at 1.89 Å and 3 C at 2.17 Å, where Al had 1 O at 1.80 Å and 3 C at 2.04 Å. At a charge of 0 the defect has the localised hole. 25% of its orbital is on one C, with 24% in all on three more C and 9% on one Sc nearby. The first C's 2 bonds to Al, of 2.01 Å, lengthen by 0.03 Å, its bond to Mg, of 2.17 Å, lengthens by 0.09 Å, and its 3 bonds to Sc, of 2.25 to 2.31 Å, lengthen by between 0.05 and 0.14 Å.", "The following capture's numbers are only for information, and aren't settled, since the carrier is loosely trapped, and in GaN such a one's emission came out 0.8 eV too low. At a charge of 0 the defect can capture an electron from the conduction-band bottom, which frees 1.89 eV. The atoms then move, by 1.4 amu^½ Å in mass-weighted distance, and give 0.86 eV to phonons, so the emission peaks at 1.03 eV. Of that relaxation, 0.21 eV is the correction for the cell's size, mostly for the ions' polarisation beyond it. The motion and its forces are only those within the cell. By the forces that set off that motion, the phonons' mean energy is 68 meV, and so the Huang–Rhys factor is 13. That makes the band 0.57 eV wide at half its height in the cold, and 0.61 eV at 300 K. The two states' parabolas cross 0.31 eV up, which is the classical barrier to capture without light. Any error in HSE06's gap passes into these energies."]}, "run_times": {"this_property": ["Our DFT code, r²SCAN single point (8 atoms, 147 k-points): 4 s on 4 vCPUs (Intel Xeon 6975P-C).", "Our DFT code, HSE06 single point with band energies (8 atoms, 147 k-points, bands at 2 k-points): 23 s on 16 vCPUs (AMD EPYC).", "Our DFT code, r²SCAN single point with band energies (8 atoms, 243 k-points, bands at 4 k-points): 5 s on 4 vCPUs (AMD EPYC).", "Our DFT code, r²SCAN DFPT Γ-point phonons, permittivity and Born charges with their ground state (8 atoms, 243 k-points, 576-point k-mesh for the density and further k-points of its own for the field's response): 21 s on 16 vCPUs (AMD EPYC).", "pydefect, finite-size charge corrections, 11 runs: 2 to 3 s each on 4 vCPUs (AMD EPYC), summing to 31 s.", "Its runs, timed or not, include those on the perfect crystal, and any on an element, but not those behind its hull of competing phases."]}}